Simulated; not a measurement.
{"formula": "PbTiO3", "space_group": "Pm-3m", "property": "a calculation that gave no result", "of": {"calculation": "band gap's change with temperature"}, "method": {"name": "the non-adiabatic theory of Allen, Heine and Cardona, with r²SCAN's electrons and harmonic phonons from displaced atoms in a supercell", "program": "VASP 6.6.1, and our DFT code for the ground state and the response to a field"}, "notes": ["The remaining notes are on the crystal's structure and ground state.", "A real form can lie above another if it is made at high pressure or temperature. DFT can also misrank two forms, as r²SCAN puts rutile above anatase, and hcp Co above bcc.", "The gap in r²SCAN is typically 20 to 30% too narrow, by our tests."], "caution": "The crystal's structure or ground state is in some doubt; see the notes after the results.", "structure": {"cell": {"a": 3.935}, "sites": [["Pb", "1a", 0, 0, 0], ["Ti", "1b", 0.5, 0.5, 0.5], ["O", "3c", 0, 0.5, 0.5]], "relaxed_in": "r²SCAN", "starting_structure": "a measured one from the Crystallography Open Database"}, "ground_state": {"method": "r²SCAN", "program": "our DFT code", "energy_above_hull_meV_per_atom": 30, "magnetic_order": "none"}, "notes_on_the_results": {"notes": ["In r²SCAN it has an imaginary phonon, of 7i meV, away from Γ, so there are no harmonic vibrations to average over. So soft a mode depends on the functional and the meshes, and needn't mean that the crystal distorts. That phonon's wave vector is (0.5, 0.5, 0.5), in the reciprocal axes of the cell that is given.", "The remaining notes are on the crystal's structure and ground state.", "The crystal lies 30 meV per atom above another structure of this formula, a measured one (COD 2107521) in space group P4mm."]}, "run_times": {"this_calculation": ["Our DFT code, r²SCAN single point (5 atoms, 256 k-points): 4 s on 4 vCPUs (Intel Xeon 6975P-C).", "Our DFT code, r²SCAN DFPT permittivity and Born charges with their ground state (5 atoms, 256 k-points, further k-points of its own for the field's response): 6 s on 4 vCPUs (AMD EPYC).", "The learned potential PET-OMAD, relaxation, and quasi-harmonic phonons in supercells (5-atom unit cell): 49 s on 4 vCPUs (AMD EPYC).", "The learned potential PET-MAD, relaxation, and quasi-harmonic phonons in supercells (5-atom unit cell): 72 s on 4 vCPUs (AMD EPYC)."]}}